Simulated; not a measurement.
{"formula": "MgTi2S4", "space_group": "Fd-3m", "property": "relaxed structure and formation energy", "method": {"name": "r²SCAN", "program": "dft", "known_error": "On compounds other than oxides and halides in our tests, it missed measured formation enthalpies by 0.06 eV per atom and volumes by 1.6% on average. Its competing phases and elements may have used any of our builds. Put on one zero, their energies agreed within 0.13 meV per atom in nine of ten, but about one magnetic run in fifty ended in another state."}, "notes": ["A learned potential took the relaxation's first steps, and DFT finished it. No distortion of lower symmetry was looked for, except any that an order of spins or orbitals brings, so the crystal may be unstable against one.", "The hull is built from a list of measured and predicted phases of these elements, in the same method. Most of those were relaxed by a learned potential and then loosely by DFT, which in a few left the potential's cell as it was.", "In our tests the cohesive energies of 22 transition metals missed by 0.4 eV per atom on average, and a compound carries its elements' errors in proportion.", "The states at the Fermi level are averaged over about 0.1 eV.", "The formation energy is relative to hcp Mg, ω-Ti (lower in r²SCAN than its usual form) and orthorhombic S₈.", "The relaxed crystal is itself among the listed phases, one from the Materials Project.", "Without a U, r²SCAN can turn an insulating sulfide or selenide with moments into a metal, as r²SCAN did GaV₄S₈ in our tests, though most such metals had no gap in HSE06 either.", "r²SCAN can give a metal moments that are too large, or that the real one lacks, and can choose the wrong order."], "caution": "Some of these results are doubtful; see the notes after them.", "values": {"formation_energy_eV_per_atom": -1.585, "energy_above_hull_meV_per_atom": 66, "cohesive_energy_eV_per_atom": 4.86, "band_gap_eV": 0.0, "states_at_fermi_level_per_eV_per_atom": 0.59, "unenhanced_sommerfeld_coefficient_mJ_per_K2_per_mol_of_atoms": 1.38, "density_g_per_cm3": 2.97, "volume_Å3_per_atom": 19.81, "magnetic_order": "ferromagnetic", "kind_of_order_is_decided_in_this_method": false, "net_moment_μB_per_formula_unit": 2.0, "dimensions_of_bonding": 3, "is_polar": false, "nearest_neighbours_Å": {"Mg–S": 2.4, "Ti–S": 2.5}, "neighbours": {"Mg": "4 S at 2.40 Å [MgS₄ tetrahedron]", "Ti": "6 S at 2.50 Å [TiS₆ octahedron, angles 86 to 94°]", "S": "1 Mg at 2.40 Å and 3 Ti at 2.50 Å"}, "shortest_distances_of_other_pairs_Å": {"Ti–Ti": 3.66}, "lowest_mixture_of_other_formulas": [{"formula": "Ti2S3", "space_group": "Cc", "share_of_atoms": 0.714, "formation_energy_eV_per_atom": -1.641, "structure_is_by_analogy": true}, {"formula": "MgS", "space_group": "Fm-3m", "share_of_atoms": 0.286, "formation_energy_eV_per_atom": -1.677, "structure_is_from": "the Materials Project"}], "energy_above_that_mixture_meV_per_atom": 66}, "structure": {"origin_choice": 2, "cell": {"a": 10.351}, "sites": [["Mg", "8a", 0.125, 0.125, 0.125], ["Ti", "16d", 0.5, 0.5, 0.5], ["S", "32e", 0.2591, 0.2591, 0.2591]], "relaxed_in": "r²SCAN", "before_relaxation": {"source": "a calculated one from the Materials Project", "space_group": "Fd-3m", "origin_choice": 2, "cell": {"a": 10.358}, "sites": [["Mg", "8a", 0.125, 0.125, 0.125], ["Ti", "16d", 0.5, 0.5, 0.5], ["S", "32e", 0.2593, 0.2593, 0.2593]]}}, "notes_on_the_results": {"notes": ["Through its 4 S, Mg shares corners with 12 Ti. Through its 6 S, Ti shares edges with 6 Ti, and corners with 6 Mg.", "Another structure of this formula, one from Alexandria in space group C2/m, lies 31 meV per atom below the crystal. That structure has a formation energy of −1.616 eV per atom and 18.4 Å³ per atom, and is listed with 7 atoms in its primitive cell. On its own mesh of k-points, that structure's gap is zero in r²SCAN (a full calculation may find another magnetic order, and a gap that differs by about 1 eV).", "The magnetic order is undecided, since the lowest states are too close to rank with confidence.", "The Ti ions lie on a symmetry axis and, by a rough count from the net moment, may have their d level partly filled. Uniform strains that split it led to no clearly lower state, but no run started from a Jahn–Teller distortion that alternates from ion to ion. So r²SCAN could have missed a gap that needs such a distortion, or an order of the orbitals or charges."]}, "run_times": {"relaxation_and_ground_state": ["The learned potential PET-MAD, first guess at the structure, which DFT may not use (14 atoms): 11 s on 4 vCPUs (AMD EPYC).", "r²SCAN single point, 14 runs: from 8 s (14 atoms, 4×4×4 k-mesh, spin-polarised, light settings) to 37 s (28 atoms, 25 k-points, spin-polarised) on 4 vCPUs, summing to 3.9 min.", "r²SCAN single point, 7 runs (spin-polarised): from 6 s (14 atoms, 8×8×8 k-mesh) to 37 s (28 atoms, 256 k-points) on 16 vCPUs, summing to 1.8 min.", "r²SCAN relaxation, 3 runs (spin-polarised): from 7 s (14 atoms, 5×5×5 k-mesh, 5 steps) to 70 s (28 atoms, 108 k-points, 11 steps) on 16 vCPUs (AMD EPYC), summing to 1.8 min.", "r²SCAN single point with band energies, 2 runs (14 atoms, 8×8×8 k-mesh, spin-polarised): 7 s (bands at 2 k-points) and 9 s (bands at 47 k-points) on 16 vCPUs (AMD EPYC).", "Together these used 79 vCPU-minutes."]}}